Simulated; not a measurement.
{"step": "H2O* + O* → 2 OH*", "face": "tetragonal WSi₂(112)", "about": "Part of a network of reactions for the thermal atomic layer deposition of WSi2 on itself. The slab was cut from the crystal at rev-vdW-DF2's lattice (a = 3.226, c = 7.858 Å), and is 8.4 Å thick, with its lowest 57% of atoms held and Si outermost. In rev-vdW-DF2 it had the lowest surface energy of 19 endings of 9 low-index faces that aren't polar, each in its smallest cell, at chemical potentials midway between those of the film's equilibria with its two neighbouring solids. In rev-vdW-DF2's tests of this slab with Cl, CO and an adatom, a finer k-mesh than the energies' moved an energy of adsorption by up to 0.005 eV (0.3%), a wider cell (where the site was the same) by 0.04 eV (2.4%), and more held layers by 0.09 eV (5.5%), where the percentages are of those energies' mean size. Its outer atoms shift off their symmetric places, in patterns that lie within 0.02 eV a cell of one another. The film is taken to be this form of the crystal, though it may grow in another, or be amorphous.", "method": "Plane-wave PAW DFT in our DFT code. rev-vdW-DF2 made the structures and vibrations, from starts that learned potentials proposed, and r²SCAN+rVV10, optB88-vdW and RPBE are single points on those structures. optB88-vdW is close kin to rev-vdW-DF2, so their agreement shows little, and RPBE has no dispersion, so it binds large fragments too weakly. A star marks what is adsorbed. Each fragment is alone in its cell on a clean face, where a film that grows is crowded and rough. Energies are electronic, with no zero-point energy unless they say so. The slab is W24Si60, with its lowest 48 atoms held, in a cell of 1.24 nm² by 25 Å, with a dipole correction. Its k-mesh is 2×2 shifted for structures and 3×3 for energies, which are extrapolated from a Gaussian smearing of 0.2 eV. Each energy had a search for lower electronic states. rev-vdW-DF2's also tested for a magnet, and the other methods have spin only where it found one. Wavenumbers are with the slab held still, so by the reduced mass the stretch of a bond to one of its atoms is too low, by up to about half where that atom is much the lighter. Reactants and products are each at their lowest found, and apart, from runs that aren't among those timed here. Atoms count as bonded within 1.22 times the sum of their covalent radii plus 0.1 Å, and hollows of different stacking aren't told apart.", "search": "The learned potential PET-MAD began 18 scans and 40 guesses with the bonds half made, and refined the lowest, which it also tried at 24 other places. Another learned potential climbed from 32 copies of the lowest tops. DFT tried 2 of the lowest paths, and a lower one may exist. Moves between sites and conformers are taken to be faster than the step. One calculator jumped between all these structures, which is the likely cause of any warning on its trajectory's energy.", "known_errors": ["Against 15 barriers of small molecules on Ru, Rh, Ir and NiAl, derived from measurements (three are those of functionals that match molecular beams, one of them RPBE), the mean absolute error was 0.41 eV (46% of the mean size) in rev-vdW-DF2, 0.50 (55%) in r²SCAN+rVV10, 0.35 (39%) in optB88-vdW and 0.16 (18%) in RPBE. On average rev-vdW-DF2 put the 7 from the gas 0.56 eV (77%) too low, the 5 splittings on the surface 0.29 eV (31%) too low and the 3 recombinations 0.28 eV (22%) too high. In rev-vdW-DF2, 29 differences between them of over 0.2 eV (0.87 on average) were 58% off, and 86% had the right sign. So rev-vdW-DF2 missed our pass mark (0.2 eV and 25%, with differences under 50% off and 85% right in sign). RPBE met it. Trends between faces are barely tested. No measured case had a halogen, a precursor or a large ligand, or was on Mo or a silicide.", "A random 162 steps were searched again on PET-MAD alone, about three times as hard and from another seed. In rev-vdW-DF2 its top was over 0.1 eV lower (about 14% of a typical barrier) in 24, and that much higher in 11. Only 10 of the lower ones were converged saddles that lead to the products, and those were at most 0.5 eV lower.", "As a test of the program alone, VASP made r²SCAN+rVV10 single points on the same structures for 1099 steps of smaller fragments without spin. Its barriers differed from our DFT code's by a mean 0.004 eV (0.6% of their mean size), and by at most 0.03."], "outcome": "The top is a saddle that was converged on DFT's forces, with a negative curvature along its mode. DFT relaxations from its two sides gave the structures before and after it. Those could stop at 0.05 eV/Å, so either may be a shelf and no true minimum.", "top_above_the_reactants_eV": {"rev-vdW-DF2": -0.32, "r²SCAN+rVV10": -0.27, "optB88-vdW": -0.31, "RPBE": -0.21, "range": "0.11 eV, 40% of their mean size (0.05 eV without RPBE)"}, "reaction_energy_eV": {"rev-vdW-DF2": -1.39, "r²SCAN+rVV10": -1.42, "optB88-vdW": -1.42, "RPBE": -1.6, "range": "0.21 eV, 14% of their mean size (0.03 eV without RPBE)", "signs": "agree"}, "rates": {"about": "By transition-state theory, at kT/h over the highest in free energy of the top and the two sides, with no tunnelling, diffusion or count of equivalent paths. Where two fragments meet, a constant is per site, and is to be multiplied by both coverages. The adsorbate's atoms vibrate harmonically on a rigid slab, with imaginary modes and those under 50 cm⁻¹ raised to that, which understates the entropy of what is loosely bound.", "°C": [200, 300, 400], "forward": "In every method its free energy only falls, so it's at the theory's ceiling of kT/h, about 1e13 per s.", "backward": {"rev-vdW-DF2_zero_point_change_to_the_top_eV": -0.07, "rev-vdW-DF2_prefactor_over_the_top_at_300_°C_per_s": "7.2e+11", "log10_rate_constant_per_s": {"rev-vdW-DF2": [-1.7, 1.0, 2.9], "r²SCAN+rVV10": [-2.0, 0.7, 2.7], "optB88-vdW": [-2.0, 0.8, 2.7], "RPBE": [-3.9, -0.8, 1.3], "range": [2.2, 1.8, 1.6], "range_without_RPBE": [0.3, 0.3, 0.2]}}}, "in_rev-vdW-DF2": {"apart": {"H2O*": "O to 1 Si", "O*": "O to 2 Si", "OH*": "O to 1 Si"}, "along_the_path": {"before": {"eV_against_the_top_on_the_structures_mesh": -0.01, "parting_O1–H2_Å": 1.06, "forming_H2–O4_Å": 1.49, "bonded": "O to 1 Si; O to 2 Si"}, "top": {"eV_against_the_top_on_the_structures_mesh": 0.0, "parting_O1–H2_Å": 1.15, "forming_H2–O4_Å": 1.32, "bonded": "O to 1 Si; O to 2 Si"}, "after": {"eV_against_the_top_on_the_structures_mesh": -0.28, "parting_O1–H2_Å": 2.1, "forming_H2–O4_Å": 0.99, "bonded": "O to 1 Si; O to 2 Si"}}, "at_the_top": {"bonds_to_the_slab_Å": {"O1–Si(s)": [1.86], "O4–Si(s)": [1.76, 1.8]}, "own_bonds_Å": {"O1–H2": 1.15, "O1–H3": 0.98}, "bader_charge_e": -1.67, "bader_charges_e": {"O1": -1.3, "H2": 0.62, "H3": 0.57, "O4": -1.58}, "work_function_eV": {"clean": 4.63, "with_it": 4.23}, "largest_move_of_a_slab_atom_Å": 0.5, "wavenumbers_cm-1": "376i 137 211 292 446 495 569 839 947 1234 1601 3583", "structure_Å": "O1 0.00 0.00 1.69; H2 0.72 -0.86 1.44; H3 0.55 0.73 2.04; O4 1.25 -1.93 0.86; Si(s) -0.58 0.51 -0.01; Si(s) 0.12 -2.44 -0.40; Si(s) 2.65 -2.70 0.03"}}, "notes": ["In rev-vdW-DF2, r²SCAN+rVV10, optB88-vdW, RPBE the top lies below the reactants or the products, so the barrier is only the rise to the higher of those."], "doubts": ["Some of these results are doubtful; see the notes after them."], "notes_on_the_results": {"doubts": ["O* moves distant atoms of the slab by up to 0.49 Å, so its energy may include a change of the face itself.", "The top moves distant atoms of the slab by up to 0.48 Å, so its energy may include a change of the face itself.", "The minimum just before the top, with the reactants side by side, lies 0.35 eV below them apart, so the barrier from there is that much higher."]}, "run_times": ["a search for a fragment's poses with the learned potential PET-MAD (87 atoms): 291 s on 16 vCPUs (AMD EPYC).", "a search for a step's saddles with the learned potential PET-MAD (88 atoms): 1,872 s on 16 vCPUs (AMD EPYC).", "rev-vdW-DF2 search for a saddle and its ends in our DFT code, with the learned potential PET-MAD choosing the steps (88 atoms): 531 s on 16 vCPUs (AMD EPYC).", "rev-vdW-DF2 relaxation of a slab in our DFT code (84 atoms): 26 s on 16 vCPUs (AMD EPYC).", "rev-vdW-DF2 single point on a slab in our DFT code, with a search for lower electronic states, 3 runs (84 to 88 atoms): 16 to 209 s each on 16 vCPUs (AMD EPYC).", "r²SCAN+rVV10 single point on a slab in our DFT code, with a search for lower electronic states, 2 runs (84 to 88 atoms): 82 to 158 s each on 16 vCPUs (AMD EPYC).", "optB88-vdW single point on a slab in our DFT code, with a search for lower electronic states, 2 runs (84 to 88 atoms): 29 to 38 s each on 16 vCPUs (AMD EPYC).", "RPBE single point on a slab in our DFT code, with a search for lower electronic states, 2 runs (84 to 88 atoms): 19 to 35 s each on 16 vCPUs (AMD EPYC).", "searches for saddles and their ends with a learned potential, and not DFT (88 atoms): 25 s on one shared H100.", "rev-vdW-DF2 force constants of an adsorbate by finite differences in our DFT code (88 atoms): 382 s on 16 vCPUs (AMD EPYC)."]}